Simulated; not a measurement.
{"material": "amorphous Al₅₆Si₃₀La₁₄ oxide", "nominal_atomic_percent": {"Al": 21.13, "La": 5.28, "O": 62.26, "Si": 11.32}, "how_its_cells_were_made": "The learned potential PET-MAD-S 1.6 cooled 6 melts of about 98 atoms (starting temperature 3600 to 4200 K) at 79 to 92 K/ps, with its pressure corrected to DFT's, to 45% of their starting temperature, and then to 300 K in a few ps. VASP, in r²SCAN+rVV10 without spin, then relaxed each glass's atoms and volume at 0 K. Springs kept the hot anions from pairing. So fast a quench leaves more disorder than a real glass has, and the composition may really crystallise or unmix.", "cell": "Number 1 of 6. One cell's values scatter about the glass's.", "atoms_in_the_cell": {"Al": 21, "La": 5, "O": 61, "Si": 11}, "structure": {"method": "A learned potential's quench, last relaxed in r²SCAN+rVV10 by our DFT code.", "cubic_cell_side_angstrom": 10.599, "positions_angstrom": {"Al": [[6.37, 9.9, 5.1], [8.6, 9.54, 9.83], [3.56, 9.8, 1.06], [10.5, 1.3, 8.55], [3.53, 8.77, 8.78], [2.89, 2.59, 6.26], [5.41, 2.05, 4.66], [4.97, 8.28, 3.5], [4.29, 2.05, 1.22], [6.03, 4.07, 6.06], [7.18, 6.8, 5.24], [6.39, 10.46, 1.79], [10.3, 2.35, 3.51], [2.32, 3.82, 2.68], [4.58, 6.46, 6.88], [10.28, 3.68, 6.43], [10.38, 6.84, 6.64], [8.06, 4.09, 3.65], [7.34, 1.27, 10.27], [8.71, 10.23, 3.69], [5.63, 0.35, 7.49]], "La": [[0.6, 10.58, 1.16], [2.98, 6.73, 1.78], [2.49, 9.13, 5.45], [8.07, 5.2, 8.65], [2.1, 3.66, 9.82]], "O": [[3.57, 5.38, 10.02], [10.37, 3.0, 8.07], [10.14, 8.79, 10.34], [4.66, 9.67, 4.62], [2.99, 0.79, 1.68], [1.2, 6.49, 5.64], [10.46, 8.55, 6.08], [6.02, 0.92, 5.85], [8.77, 9.45, 7.85], [1.48, 3.76, 5.94], [9.56, 3.22, 4.84], [3.77, 2.05, 10.08], [9.8, 0.78, 3.03], [9.59, 4.84, 0.26], [4.54, 3.12, 5.82], [7.78, 7.09, 1.69], [9.25, 8.66, 3.21], [7.87, 7.22, 6.81], [3.55, 3.6, 1.52], [3.88, 8.0, 7.2], [5.03, 9.34, 1.94], [2.18, 8.77, 1.22], [6.3, 9.31, 6.98], [10.25, 6.5, 2.34], [5.92, 1.38, 1.03], [3.34, 7.67, 3.82], [7.03, 4.66, 2.33], [4.39, 7.77, 10.02], [1.28, 4.74, 1.57], [1.45, 0.85, 9.39], [10.58, 0.49, 6.96], [0.93, 6.6, 10.58], [3.32, 5.33, 6.57], [2.6, 4.96, 3.93], [9.27, 3.38, 2.43], [1.78, 8.47, 8.8], [3.86, 0.04, 7.75], [1.5, 2.36, 3.21], [6.48, 0.85, 8.85], [7.7, 10.25, 0.63], [6.6, 8.18, 4.4], [8.03, 2.87, 10.59], [9.21, 0.65, 9.6], [1.79, 10.31, 3.5], [4.27, 1.78, 3.34], [5.3, 6.73, 2.45], [5.55, 6.06, 8.29], [8.38, 6.08, 4.11], [0.13, 2.44, 0.53], [9.6, 5.26, 6.66], [6.74, 3.31, 4.57], [6.15, 5.77, 0.11], [7.41, 8.2, 9.33], [10.25, 6.97, 8.41], [7.01, 0.02, 3.43], [2.77, 2.3, 7.94], [8.48, 10.18, 5.43], [5.8, 5.82, 5.68], [2.7, 1.22, 5.21], [7.08, 3.86, 7.37], [3.59, 10.18, 9.97]], "Si": [[3.1, 0.96, 9.01], [2.17, 5.23, 5.47], [8.87, 7.16, 2.88], [9.65, 9.87, 6.53], [2.7, 1.06, 3.53], [6.52, 6.01, 1.68], [0.12, 5.7, 1.04], [4.89, 6.25, 9.75], [0.52, 7.79, 9.49], [9.37, 3.25, 0.76], [7.45, 8.47, 7.75]]}}, "density": {"method": "The volume that VASP's r²SCAN+rVV10 gave after the learned potential's quench.", "known_error": "It was 4% from the measured density (root mean square) in 45 oxide glasses and dense films.", "g_per_cm3": 3.55}, "thermal_conductivity": {"method": "Calculated by the harmonic theory of Allen and Feldman, in r²SCAN+rVV10 without spin, by our plane-wave PAW DFT code. That relaxed the cell's atoms again at its volume, to 0.003 eV/Å, and found its force constants by perturbation theory, at 500 eV and Γ. They were interpolated to 4×4×4 wavevectors, with the long-ranged forces of the Born charges. A mode's diffusivity sums its couplings to the others by the heat flux, and we gave that sum's delta function a Gaussian's standard deviation of 1.5 meV, which is four spacings of the lower half of the modes. The modes have Bose–Einstein statistics, and the structure is frozen at every temperature. Anharmonicity, the long free paths of sound waves, any electrons' heat and a film's interfaces are left out.", "known_error": "It usually reads low, and it failed its check on films. For about 55 bulk oxide glasses at room temperature, it gave a median 0.8 of the measured value, and 0.65 to 1.1 for eight in ten. About a quarter of those were measured as diffusivities, which we multiplied by our own heat capacities. For 19 oxide and nitride films the median was 0.8 too, but that range was 0.5 to 1.6, and it predicted the changes between one laboratory's films no better than assuming none. In–Zn and In–Ga–Zn oxides read 0.45 to 0.75, and no oxide of Hf or Zr could be checked. Other temperatures are nearly unchecked, and the cold values can be much lower still, as Si₃N₄'s was at 100 K.", "at_300_k_w_per_m_k": 0.99, "along_x_y_and_z_at_300_k_w_per_m_k": [0.924, 1.02, 1.03], "by_temperature_w_per_m_k": {"100 K": 0.426, "150 K": 0.636, "200 K": 0.791, "250 K": 0.906, "300 K": 0.99, "400 K": 1.1, "500 K": 1.17, "600 K": 1.21}}, "dielectric_response": {"method": "Perturbation theory in r²SCAN+rVV10 by our DFT code, on a shifted 2×2×2 mesh, with the ions' part from the harmonic modes at Γ. One soft mode can dominate that part in a cell.", "known_error": "These weren't themselves checked against measurements. In 356 oxide cells both constants were a median 2% above those of a method in VASP, whose static constant erred by about 25% against measured oxides. That one was 1.6 to 1.8 times too high for five of nine films with much La or Zr, and only 0.4 to 0.6 of the four highest measured constants, those of Nb₂O₅, SrTa₂O₆, LaLuO₃ and a bismuth borate.", "electronic_dielectric_constant": 2.89, "static_dielectric_constant": 9.32, "mean_born_charges_e": {"Al": 2.77, "La": 3.94, "O": -1.85, "Si": 3.21}}, "run_times": ["r²SCAN+rVV10 relaxation, perturbation theory with a field and Allen–Feldman sums in our DFT code (98 atoms): 376 s on 16 vCPUs (AMD EPYC)."]}